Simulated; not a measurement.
{"formula": "Cu2Ag3Au3", "space_group": "Immm", "property": "Bader charges", "method": {"name": "r²SCAN, with Bader's analysis of the density", "program": "our DFT code", "known_error": "In our tests on over 100 crystals, our DFT code's and VASP's mean charges of an element differed by 0.01 e in the median, and by about 0.3 e at most, in perchlorates, where our DFT code's match a calculation with all the electrons."}, "notes": ["Sites are numbered by element in the order of the structure's list, and are given only where an element's atoms differ by 0.05 e or more.", "A Bader charge is not an oxidation state: in a salt it's usually smaller, and in an alloy it also counts how the atoms share the space.", "Our own script averages the atoms' charges, and gives any maximum of the density on a bond between two like atoms of a non-metal or metalloid to those atoms.", "Electrons between the atoms, as in an electride, count as an atom's unless the density has a maximum there.", "The values leave out spin–orbit coupling."], "values": {"mean_charges_e": {"Cu": 0.27, "Ag": 0.15, "Au": -0.33}, "charges_of_unlike_sites_e": {"Ag1": 0.21, "Ag2": 0.12, "Au1": -0.24, "Au2": -0.38}, "mean_basin_volumes_Å3": {"Cu": 11.6, "Ag": 15.7, "Au": 19.0}}, "structure": {"cell": {"a": 4.112, "b": 4.081, "c": 15.181}, "sites": [["Cu", "4i", 0, 0, 0.2502], ["Ag", "2a", 0, 0, 0], ["Ag", "4j", 0.5, 0, 0.3648], ["Au", "2c", 0.5, 0.5, 0], ["Au", "4j", 0.5, 0, 0.1385]], "relaxed_in": "r²SCAN", "starting_structure": "a calculated one from the Alexandria database"}, "ground_state": {"method": "r²SCAN", "program": "our DFT code", "energy_above_hull_meV_per_atom": 27, "magnetic_order": "none"}, "run_times": {"this_property": ["Our DFT code, r²SCAN single point with Bader charges (8 atoms, 768 k-points): 33 s on 16 vCPUs (AMD EPYC)."]}}